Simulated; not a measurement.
{"formula": "C12H24CuN10O8", "space_group": "P-1", "property": "magnetic ground state among collinear orders", "method": {"name": "r²SCAN+rVV10", "program": "dft", "known_error": "On insulators without a U in our tests, it told rightly whether a magnet has a net moment or is an antiferromagnet in 124 of 135, missed measured ordered moments by 0.4 μB on average, and gave an order to 9 of 22 that really have none. Its competing phases and elements may have used any of our builds. Put on one zero, their energies agreed within 0.13 meV per atom in nine of ten, but about one magnetic run in fifty ended in another state."}, "notes": ["The moments are spins alone, and a site's is that within a sphere whose radius is about 0.4 of its atom's shortest bond.", "A label such as N1 counts that element's sites, in the structure's order.", "r²SCAN binds monovalent Cu in oxides too weakly against divalent Cu and the metal, by about 0.1 eV for each Cu atom in our test against measurement. So it makes Cu₂O unstable against CuO and Cu, though the real one is stable.", "Without a U, the gap in r²SCAN+rVV10 of a compound with moments on an open d shell can be several times too narrow."], "caution": "Some of these results are doubtful; see the notes after them.", "structure": {"cell": {"a": 6.673, "b": 8.021, "c": 9.621, "alpha": 83.65, "beta": 81.84, "gamma": 71.45}, "sites": [["Cu", "1a", 0, 0, 0], ["C", "2i", 0.1092, 0.9049, 0.7055], ["C", "2i", 0.1317, 0.6677, 0.8684], ["C", "2i", 0.1619, 0.7972, 0.5947], ["C", "2i", 0.184, 0.5515, 0.7637], ["C", "2i", 0.1985, 0.616, 0.6232], ["C", "2i", 0.2507, 0.4963, 0.5112], ["O", "2i", 0.2072, 0.1212, 0.9225], ["O", "2i", 0.2634, 0.7943, 0.1422], ["O", "2i", 0.3661, 0.319, 0.0346], ["O", "2i", 0.4792, 0.9459, 0.2839], ["N", "2i", 0.0925, 0.842, 0.8405], ["N", "2i", 0.2494, 0.5446, 0.3733], ["N", "2i", 0.3062, 0.3201, 0.533], ["N", "2i", 0.3058, 0.3945, 0.3108], ["N", "2i", 0.3391, 0.2611, 0.4057], ["H", "2i", 0.0796, 0.0461, 0.6878], ["H", "2i", 0.1209, 0.6209, 0.9782], ["H", "2i", 0.1769, 0.8533, 0.4875], ["H", "2i", 0.2104, 0.4126, 0.7923], ["H", "2i", 0.2387, 0.7098, 0.2195], ["H", "2i", 0.2632, 0.1892, 0.9809], ["H", "2i", 0.3258, 0.0696, 0.8503], ["H", "2i", 0.3291, 0.8643, 0.1878], ["H", "2i", 0.3591, 0.3465, 0.1328], ["H", "2i", 0.4262, 0.0551, 0.3351], ["H", "2i", 0.4427, 0.1494, 0.6511], ["H", "2i", 0.4883, 0.7053, 0.0117]], "relaxed_in": "r²SCAN+rVV10", "starting_structure": "a measured one from the Crystallography Open Database"}, "values": {"magnetic_order": "ferromagnetic", "kind_of_order_is_decided_in_this_method": false, "net_moment_μB_per_formula_unit": 1.0, "magnetisation_T": 0.024, "site_moments_μB": {"Cu": 0.7, "N1": 0.05}, "list_of_orders": [{"order": "spins opposed in none of the Cu–Cu pairs at 6.67 Å, all at 8.02 Å and all at 9.62 Å", "energy_meV_per_magnetic_atom": -0.1}, {"order": "spins opposed in all of the Cu–Cu pairs at 6.67 Å, all at 8.02 Å and none at 9.62 Å", "energy_meV_per_magnetic_atom": -0.1}, {"order": "spins opposed in none of the Cu–Cu pairs at 6.67 Å, all at 8.02 Å and none at 9.62 Å", "energy_meV_per_magnetic_atom": -0.1}, {"order": "spins opposed in all of the Cu–Cu pairs at 6.67 Å, all at 8.02 Å and all at 9.62 Å", "energy_meV_per_magnetic_atom": -0.1}, {"order": "parallel spins", "energy_meV_per_magnetic_atom": 0}]}, "ground_state": {"method": "r²SCAN+rVV10", "program": "dft", "energy_above_hull_meV_per_atom": 197}, "notes_on_the_results": {"notes": ["By their coarse meshes of k-points, the list's energies can be several meV off.", "The lowest orders that were compared lie within 1 meV per magnetic atom of each other, so in this method the crystal would order only below about 10 K, if at all, unless other pairs of spins couple more strongly.", "Its volume ends 6% smaller than in the measured structure from which it began. The calculation leaves out thermal and zero-point expansion.", "The magnetic order is undecided, since the lowest states are too close to rank with confidence. One of them has opposed spins and no net moment, and the values are for another.", "No state is clearly lower than this one, of those found from nine collinear starts. The list's distances and energies, per Cu, are from rougher runs with fewer k-points, on the structure relaxed from parallel spins. With the full k-points, and relaxed only where that promised a gain, the best other state lies 0.1 meV per Cu lower. That is so slight that parallel spins are shown by convention. The list leaves out further states, from 0.0 up."]}}